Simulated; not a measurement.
{"formula": "WS2", "space_group": "P6_3/mmc", "property": "point defect", "of": {"defect": "Hf on W's site"}, "method": {"name": "DD-RSH-CAM supercell at one k-point, with the atoms relaxed from where r²SCAN+rVV10 left them after a search in PBEsol, and corrected for its size, with r²SCAN+rVV10's changes of energy in a larger supercell of 114 atoms", "program": "VASP 6.6.1, with our DFT code for the band gap and the permittivities, our DFT code for the step to the valence-band top and the gap's change on relaxing, and pydefect 0.10.1 for the correction", "known_error": "Only four levels of V to Ni in semiconductors were checked, which were 0.5 eV from measured ones on average and up to 1.2; those tests had no larger supercell, no relaxation in the hybrid and no 4d or 5d guest. This method failed a later check on impurities of many sorts, though it would have passed without the cases in Ge. It missed 6 of 24 measured levels, and we allowed at most a fifth. With each missed one put at a band edge, it was off by 19% of the gap on average, and a guess of mid-gap by 28%. That leaves out 82 more, which it hadn't settled or hadn't been run for. Of the 17 in hosts other than Ge it missed 3, and was off by 14%, against that guess's 25%. Any check of this hybrid's levels against measurement, here or in the notes, used r²SCAN's step from the supercell's highest filled level to the valence-band top. None was repeated with the hybrid's own step, which is used here. That step is calculated in our DFT code, and is taken to be the same in VASP."}, "notes": ["Charges from +2 to −2 were calculated, in a supercell of 54 atoms whose images lie 9.5 Å apart. There, at one mean-value k-point, away from Γ, VASP relaxed 20 defect structures with PBEsol, and then, with r²SCAN+rVV10, the best at each charge that the defect held. A relaxation stops, often at its first step in the second functional, once it is predicted to gain under 4 meV more in the first or 8 meV in the second, and that gain is counted. One that runs out of steps may have up to 50 meV left. The size correction (after Kumagai and Oba) uses a static permittivity of 5.4 to 13.3 by axis.", "Where Hf has a partly filled d or f shell, its levels are less sure, since its starting structures and spins come from semilocal functionals, and a hybrid too can misplace such a shell.", "Each charge's spin was chosen at a k-point that splits degenerate levels, and in PBEsol unless another came close there, so a higher one may be the true one. An electron that might trap itself beside it wasn't sought. Only the nearest neighbours are listed, so longer bonds may be left out.", "Spin–orbit coupling is left out, though it is strong in the 5d shell of Hf, so any level or spin that involves that shell is less sure.", "The remaining notes are on the crystal's structure and ground state.", "The gap in r²SCAN+rVV10 is typically 20 to 30% too narrow, by our tests."], "values": {"host_band_gap_eV": 1.61, "stable_charges": [0, -1, -2], "transition_levels": [{"charges": "0/-1", "above_valence_band_eV": 0.29, "below_conduction_band_eV": 1.32}, {"charges": "-1/-2", "above_valence_band_eV": 0.87, "below_conduction_band_eV": 0.74}], "capture_of_a_carrier": {"charge_before": -2, "captures": "hole", "zero_phonon_line_eV": 0.87, "relaxation_energy_eV": 0.02, "mean_phonon_energy_meV": null, "huang_rhys_factor": null, "classical_barrier_to_nonradiative_capture_eV": null, "emission_peak_if_radiative_eV": 0.85, "emission_width_at_300_K_eV": 0.07}}, "structure": {"cell": {"a": 3.17, "c": 12.492}, "sites": [["W", "2c", "1/3", "2/3", 0.25], ["S", "4f", "1/3", "2/3", 0.6249]], "relaxed_in": "r²SCAN+rVV10", "starting_structure": "a measured one from the Crystallography Open Database"}, "ground_state": {"method": "r²SCAN+rVV10", "program": "our DFT code", "energy_above_hull_meV_per_atom": 0, "magnetic_order": "none"}, "notes_on_the_results": {"notes": ["VASP then relaxed the perfect cell and five of the defect's structures in DD-RSH-CAM, on the same lattice but without dispersion forces. The perfect cell's atoms moved by up to 0.02 Å, which gained 0.17 eV, and the defect's structures were given the same moves beforehand. The valence-band top is the perfect cell's highest level, moved by DD-RSH-CAM's own step from its k-point to the true top, and the gap of 1.6 eV is DD-RSH-CAM's by our DFT code. These values leave out spin–orbit coupling, which narrows the ground state's gap by 0.05 eV. The step from the perfect cell's highest filled level to the valence-band top is 0.38 eV, by two DD-RSH-CAM runs in our DFT code: the relaxed perfect supercell at its one k-point, and the crystal's own cell on a k-mesh, with its atoms given that part of the supercell's moves which keeps the crystal's symmetry. Having only one k-point shifts that level, usually downwards through the exact exchange, and counting the step from it cancels that error. DD-RSH-CAM's share of exact exchange falls from 100% at short range to 9% at long range, which is the inverse of the crystal's electronic permittivity, and is half way between at 0.3 Å. Where a band edge is made of d levels whose shell isn't full, DD-RSH-CAM's gap can be far too wide: by 1 to 3 eV in the monoxides from MnO to NiO (Liu et al., 2020, J. Phys.: Condens. Matter 32, 015502). In our tests it is 0.7 eV too wide in TiO₂, whose shell is empty, and in LiCoO₂, whose cobalt has no moment, it is 6.5 eV where HSE06 gives 4.2.", "With r²SCAN+rVV10, VASP also relaxed the states that are stable or nearly so in a larger supercell, of 114 atoms whose images lie 13.8 Å apart, and corrected them likewise. That changed their energies by −0.14 eV at 0, −0.14 eV at −1 and −0.17 eV at −2. DD-RSH-CAM wasn't run in that cell, and its energies at those charges are given the same changes.", "As the Fermi level rises through the gap, the defect's charge goes from 0 to −1, then −2. (0/−1) lies 0.29 eV above the valence-band top and 1.32 eV below the conduction-band bottom. (−1/−2) lies 0.87 eV above the valence-band top and 0.74 eV below the conduction-band bottom. No positive state was found to be stable in the gap (though the crossing (+1/0) lies only 0.47 eV inside the valence band).", "Counting from the valence-band top, the study from r²SCAN+rVV10's energies, in HSE06's gap of 1.6 eV, has (0/−1) at 0.34 eV; (−1/−2) at 0.82 eV. That puts (0/−1) 1.24 eV and (−1/−2) 0.76 eV below HSE06's conduction-band bottom.", "At a charge of 0, it has 6 S at 2.47 Å, where W had 6 S at 2.39 Å. At a charge of −1, with one unpaired electron and 80% of the atoms' spin on six W and one Hf, it has 6 S at 2.47 Å, where W had 6 S at 2.39 Å. At a charge of −2, it has 6 S at 2.47 Å, where W had 6 S at 2.39 Å.", "In DD-RSH-CAM some of the charge is in a band at a charge of +2, so that state is left out.", "The defect's own relaxation in DD-RSH-CAM gained 0.00 eV at +1, 0.00 eV at 0, 0.00 eV at −1 and 0.00 eV at −2.", "At a charge of −2 the defect can capture a hole from the valence-band top, which frees 0.87 eV. The atoms then move, by 0.7 amu^½ Å in mass-weighted distance, and give 0.02 eV to phonons, so the emission peaks at 0.85 eV. They relax too little within the cell for the phonons' energy to be told from noise, but by a classical estimate the band is 0.07 eV wide at half its height at 300 K. As it came, that energy is 45 meV, for a Huang–Rhys factor of 0.4, which is only for information. The two states' parabolas cross 10.9 eV up, which is the classical barrier to capture without light. Any error in DD-RSH-CAM's gap passes into these energies. This isn't the light of a transition within Hf's own d or f shells, which wasn't calculated. With so little relaxation the barrier can't be told from noise either. This hybrid's light wasn't checked against measurement.", "The functionals r²SCAN+rVV10, HSE06 and DD-RSH-CAM agree that this defect can turn negative (an acceptor level), and that it is stable at a charge of 0, −1 and −2. A level counts here however deep it is, and needn't dope the crystal. Of the levels that can be compared, (0/−1) differs most: r²SCAN+rVV10, HSE06 and DD-RSH-CAM put it 22%, 15% and 18% of the way up their gaps, and differ by 7% of the gap. These results aren't independent: each hybrid starts from r²SCAN+rVV10's structures and spins and tries no other charge, and r²SCAN+rVV10 takes HSE06's band edges."]}, "run_times": {"this_property": ["Our DFT code, r²SCAN DFPT permittivity and Born charges with their ground state (6 atoms, 243 k-points, further k-points of its own for the field's response): 30 s on 4 vCPUs (AMD EPYC).", "Our DFT code, RPA@r²SCAN dielectric matrix at one q-point with its ground state (6 atoms, 9 k-points, 976 empty bands, 150 eV screening cutoff): 7 s on 16 vCPUs (AMD EPYC).", "Our DFT code, DD-RSH-CAM single point (6 atoms, 243 k-points): 22 s on 16 vCPUs (AMD EPYC).", "Our DFT code, DD-RSH-CAM's screened stand-in single point with band energies (6 atoms, 243 k-points, bands at 4 k-points): 52 s on 16 vCPUs (AMD EPYC).", "Our DFT code, r²SCAN single point, 2 runs (6 atoms): 5 s (98 k-points) and 5 s (432 k-points) on 4 vCPUs (AMD EPYC).", "Our DFT code, r²SCAN single point with band energies, 4 runs (6 atoms): from 4 s (98 k-points, bands at 7 k-points) to 5 s (98 k-points, bands at 21 k-points) on 4 vCPUs (AMD EPYC), summing to 18 s.", "Our DFT code, HSE06 single point with band energies (6 atoms, 243 k-points, bands at 4 k-points): 33 s on 16 vCPUs (AMD EPYC).", "Our DFT code, r²SCAN DFPT Γ-point phonons, permittivity and Born charges with their ground state (6 atoms, 243 k-points, further k-points of its own for the field's response): 18 s on 16 vCPUs (AMD EPYC).", "pydefect, finite-size charge corrections, 29 runs: 2 to 4 s each on 4 vCPUs (AMD EPYC), summing to 76 s.", "Our DFT code, DD-RSH-CAM single point of the perfect supercell for the step to the valence-band top (54 atoms, 1 k-point): 14 s on 16 vCPUs (Intel Xeon).", "Our DFT code, DD-RSH-CAM single point with band edges, on the relaxed atoms, for the step to the valence-band top (6 atoms, 162 k-points): 57 s on 16 vCPUs (Intel Xeon).", "Our DFT code, DD-RSH-CAM single point with band edges for the step to the valence-band top (6 atoms, 162 k-points): 45 s on 16 vCPUs (Intel Xeon).", "Its runs, timed or not, include those on the perfect crystal, and the semilocal search for the defect's structures."]}}